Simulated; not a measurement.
{"step": "RuH2(PF3)4* + H* → RuH(PF3)4* + H2*", "face": "RuAl(100)", "about": "Part of a network of reactions for the thermal atomic layer deposition of RuAl on itself. The slab was cut from the crystal at rev-vdW-DF2's lattice (a = 2.993 Å), and is 8.8 Å thick, with its lowest 57% of atoms held and Al outermost. In rev-vdW-DF2 it had the lowest surface energy of 8 endings of 5 low-index faces that aren't polar, each in its smallest cell, at chemical potentials midway between those of the film's equilibria with its two neighbouring solids. In rev-vdW-DF2's tests of this slab with Cl, CO and an adatom, a finer k-mesh than the energies' moved an energy of adsorption by up to 0.02 eV (0.9%), a wider cell (where the site was the same) by 0.02 eV (0.9%), and more held layers by 0.02 eV (1.2%), where the percentages are of those energies' mean size.", "method": "Plane-wave PAW DFT in our DFT code. rev-vdW-DF2 made the structures and vibrations, from starts that learned potentials proposed, and r²SCAN+rVV10, optB88-vdW and RPBE are single points on those structures. optB88-vdW is close kin to rev-vdW-DF2, so their agreement shows little, and RPBE has no dispersion, so it binds large fragments too weakly. A star marks what is adsorbed. Each fragment is alone in its cell on a clean face, where a film that grows is crowded and rough. Energies are electronic, with no zero-point energy unless they say so. The slab is Al72Ru54, with its lowest 72 atoms held, in a cell of 1.61 nm² by 30 Å, with a dipole correction. Its k-mesh is 2×2 shifted for structures and 3×3 for energies, which are extrapolated from a Gaussian smearing of 0.2 eV. Each energy had a search for lower electronic states. rev-vdW-DF2's also tested for a magnet, and the other methods have spin only where it found one. Wavenumbers are with the slab held still, so by the reduced mass the stretch of a bond to one of its atoms is too low, by up to about half where that atom is much the lighter. Reactants and products are each at their lowest found, and apart, from runs that aren't among those timed here. For a metal complex that any cycle doses, a whole silane, H2, O2, O3 and N2O, that is only among the forms in which it lands from the gas. Atoms count as bonded within 1.22 times the sum of their covalent radii plus 0.1 Å, and hollows of different stacking aren't told apart.", "search": "The learned potential PET-MAD began 36 scans and 80 guesses with the bonds half made, and refined the lowest, which it also tried at 24 other places. Another learned potential climbed from 32 copies of the lowest tops. DFT tried 4 of the lowest paths, and a lower one may exist. Moves between sites and conformers are taken to be faster than the step. One calculator jumped between all these structures, which is the likely cause of any warning on its trajectory's energy.", "known_errors": ["Against 15 barriers of small molecules on Ru, Rh, Ir and NiAl, derived from measurements (three are those of functionals that match molecular beams, one of them RPBE), the mean absolute error was 0.41 eV (46% of the mean size) in rev-vdW-DF2, 0.50 (55%) in r²SCAN+rVV10, 0.35 (39%) in optB88-vdW and 0.16 (18%) in RPBE. On average rev-vdW-DF2 put the 7 from the gas 0.56 eV (77%) too low, the 5 splittings on the surface 0.29 eV (31%) too low and the 3 recombinations 0.28 eV (22%) too high. In rev-vdW-DF2, 29 differences between them of over 0.2 eV (0.87 on average) were 58% off, and 86% had the right sign. So rev-vdW-DF2 missed our pass mark (0.2 eV and 25%, with differences under 50% off and 85% right in sign). RPBE met it. Trends between faces are barely tested. No measured case had a halogen, a precursor or a large ligand, or was on Mo or a silicide.", "In all 26 whole reactions that were checked against tabulated enthalpies (of metal halides, carbonyls and RuO₄), all four methods put the way from the gaseous precursor to the film too far uphill, by a mean 1.6 to 1.9 eV a molecule (47% to 57% of the mean size). Their spread doesn't show this error, and how it's shared among the steps is unknown.", "A random 162 steps were searched again on PET-MAD alone, about three times as hard and from another seed. In rev-vdW-DF2 its top was over 0.1 eV lower (about 14% of a typical barrier) in 24, and that much higher in 11. Only 10 of the lower ones were converged saddles that lead to the products, and those were at most 0.5 eV lower.", "As a test of the program alone, VASP made r²SCAN+rVV10 single points on the same structures for 1099 steps of smaller fragments without spin. Its barriers differed from our DFT code's by a mean 0.004 eV (0.6% of their mean size), and by at most 0.03."], "outcome": "The top is a saddle that was converged on DFT's forces, with a negative curvature along its mode. DFT relaxations from its two sides gave the structures before and after it. Those could stop at 0.05 eV/Å, so either may be a shelf and no true minimum.", "top_above_the_reactants_eV": {"rev-vdW-DF2": 0.06, "r²SCAN+rVV10": 0.05, "optB88-vdW": 0.08, "RPBE": 0.24, "range": "0.19 eV, 177% of their mean size (0.03 eV without RPBE)"}, "reaction_energy_eV": {"rev-vdW-DF2": -0.73, "r²SCAN+rVV10": -0.68, "optB88-vdW": -0.76, "RPBE": -0.57, "range": "0.19 eV, 28% of their mean size (0.08 eV without RPBE)", "signs": "agree"}, "rates": {"about": "By transition-state theory, at kT/h over the highest in free energy of the top and the two sides, with no tunnelling, diffusion or count of equivalent paths. Where two fragments meet, a constant is per site, and is to be multiplied by both coverages. The adsorbate's atoms vibrate harmonically on a rigid slab, with imaginary modes and those under 50 cm⁻¹ raised to that, which understates the entropy of what is loosely bound.", "°C": [200, 300, 400], "forward": {"rev-vdW-DF2_zero_point_change_to_the_top_eV": -0.05, "rev-vdW-DF2_prefactor_over_the_top_at_300_°C_per_s": "1.6e+12", "log10_rate_constant_per_s": {"rev-vdW-DF2": [12.1, 12.1, 12.2], "r²SCAN+rVV10": [12.2, 12.2, 12.2], "optB88-vdW": [11.9, 12.0, 12.0], "RPBE": [10.1, 10.5, 10.8], "range": [2.1, 1.7, 1.4], "range_without_RPBE": [0.3, 0.2, 0.2]}}, "backward": {"rev-vdW-DF2_zero_point_change_to_the_top_eV": 0.06, "rev-vdW-DF2_prefactor_over_the_top_at_300_°C_per_s": "5.0e+09", "log10_rate_constant_per_s": {"rev-vdW-DF2": [0.9, 2.2, 3.1], "r²SCAN+rVV10": [1.5, 2.7, 3.6], "optB88-vdW": [0.4, 1.8, 2.8], "RPBE": [0.7, 2.1, 3.0], "range": [1.1, 0.9, 0.8], "range_without_RPBE": [1.1, 0.9, 0.8]}}}, "in_rev-vdW-DF2": {"apart": {"RuH2(PF3)4*": "no bond to the slab", "H*": "H to 1 Al", "RuH(PF3)4*": "F to 1 Al (×2); H to 1 Al", "H2*": "no bond to the slab"}, "along_the_path": {"before": {"eV_against_the_top_on_the_structures_mesh": -0.01, "parting_Ru1–H19_Å": 1.66, "forming_H19–H20_Å": 1.75, "bonded": "H to 1 Al"}, "top": {"eV_against_the_top_on_the_structures_mesh": 0.0, "parting_Ru1–H19_Å": 1.73, "forming_H19–H20_Å": 1.4, "bonded": "H to 1 Al"}, "after": {"eV_against_the_top_on_the_structures_mesh": -0.82, "parting_Ru1–H19_Å": 5.51, "forming_H19–H20_Å": 0.75, "bonded": "F to 1 Al (×2); H to 1 Al"}}, "at_the_top": {"bonds_to_the_slab_Å": {"H20–Al(s)": [1.68]}, "own_bonds_Å": {"Ru1–P3": 2.24, "F2–P3": 1.58, "P3–F4": 1.58, "P3–F5": 1.6, "Ru1–P7": 2.25, "F6–P7": 1.58, "P7–F8": 1.58, "P7–F9": 1.58, "Ru1–P11": 2.24, "F10–P11": 1.58, "P11–F12": 1.6, "P11–F13": 1.57, "Ru1–P15": 2.27, "F14–P15": 1.58, "P15–F16": 1.59, "P15–F17": 1.59, "Ru1–H18": 1.71, "Ru1–H19": 1.73}, "bader_charge_e": -1.09, "bader_charges_e": {"Ru1": 0.1, "F2": -0.81, "P3": 2.37, "F4": -0.79, "F5": -0.84, "F6": -0.79, "P7": 2.37, "F8": -0.79, "F9": -0.79, "F10": -0.79, "P11": 2.38, "F12": -0.84, "F13": -0.81, "F14": -0.79, "P15": 2.35, "F16": -0.8, "F17": -0.81}, "work_function_eV": {"clean": 3.39, "with_it": 3.71}, "largest_move_of_a_slab_atom_Å": 0.25, "wavenumbers_cm-1": "47i 15 17 20 22 25 29 44 45 52 56 61 71 75 88 161 170 178 179 202 204 205 207 210 243 284 289 319 331 339 341 355 359 362 367 403 472 474 483 506 546 571 614 750 756 780 794 803 805 806 818 825 831 840 842 851 866 1081 1524 1571", "structure_Å": "Ru1 0.00 0.00 3.81; F2 -3.16 -0.74 3.08; P3 -1.79 -1.33 3.58; F4 -2.34 -2.08 4.85; F5 -1.73 -2.60 2.62; F6 -0.27 0.06 7.14; P7 -0.75 0.73 5.79; F8 -0.50 2.24 6.21; F9 -2.30 0.69 6.08; F10 2.16 2.25 4.87; P11 1.36 1.76 3.60; F12 2.61 1.72 2.60; F13 0.80 3.17 3.16; F14 1.90 -1.99 5.81; P15 1.55 -1.57 4.32; F16 3.04 -1.35 3.82; F17 1.36 -3.03 3.73; H18 0.40 -0.39 2.19; H19 -1.04 1.06 2.92; H20 -1.73 1.75 1.92; Al(s) -1.76 1.77 0.25"}}, "notes": ["RuH2(PF3)4* is taken as it lands from the gas, with no full bond from its Ru to the slab. A form with one may be much lower, and may be the one in which it lands on another face.", "Whatever has over nine atoms other than H is in a wider cell than the rest. Each energy is taken against its own cell's clean slab."], "run_times": ["a search for a fragment's poses with the learned potential PET-MAD (145 atoms): 1,086 s on 16 vCPUs (AMD EPYC).", "a search for a step's saddles with the learned potential PET-MAD (146 atoms): 10,338 s on 16 vCPUs (Intel Xeon).", "rev-vdW-DF2 search for a saddle and its ends in our DFT code, with the learned potential PET-MAD choosing the steps, 2 runs (146 atoms): 2,976 to 4,667 s each on 16 vCPUs (Intel Xeon).", "rev-vdW-DF2 relaxation of a slab in our DFT code (126 atoms): 84 s on 16 vCPUs (AMD EPYC).", "rev-vdW-DF2 single point on a slab in our DFT code, with a search for lower electronic states, 3 runs (126 to 146 atoms): 59 to 556 s each on 16 vCPUs (AMD EPYC).", "r²SCAN+rVV10 single point on a slab in our DFT code, with a search for lower electronic states, 2 runs (126 to 146 atoms): 273 to 358 s each on 16 vCPUs (AMD EPYC).", "optB88-vdW single point on a slab in our DFT code, with a search for lower electronic states, 2 runs (126 to 146 atoms): 97 to 100 s each on 16 vCPUs (AMD EPYC).", "RPBE single point on a slab in our DFT code, with a search for lower electronic states, 2 runs (126 to 146 atoms): 68 to 117 s each on 16 vCPUs (AMD EPYC, Intel Xeon).", "searches for saddles and their ends with a learned potential, and not DFT (146 atoms): 30 s on one shared H100.", "rev-vdW-DF2 force constants of an adsorbate by finite differences in our DFT code, 4 runs (146 atoms): 836 to 2,679 s each on 16 vCPUs (AMD EPYC, Intel Xeon)."]}